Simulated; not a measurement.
{"formula": "LaMgAuIn", "space_group": "F-43m", "property": "Bader charges", "method": {"name": "r²SCAN, with Bader's analysis of the density", "program": "our DFT code", "known_error": "In our tests on over 100 crystals, our DFT code's and VASP's mean charges of an element differed by 0.01 e in the median, and by about 0.3 e at most, in perchlorates, where our DFT code's match a calculation with all the electrons."}, "notes": ["A Bader charge is not an oxidation state: in a salt it's usually smaller, and in an alloy it also counts how the atoms share the space.", "Our own script averages the atoms' charges, and gives any maximum of the density on a bond between two like atoms of a non-metal or metalloid to those atoms.", "Electrons between the atoms, as in an electride, count as an atom's unless the density has a maximum there.", "The values leave out spin–orbit coupling."], "structure": {"cell": {"a": 7.323}, "sites": [["La", "4a", 0, 0, 0], ["Mg", "4b", 0.5, 0.5, 0.5], ["Au", "4c", 0.25, 0.25, 0.25], ["In", "4d", 0.75, 0.75, 0.75]], "relaxed_in": "r²SCAN", "starting_structure": "a calculated one from the Alexandria database"}, "values": {"mean_charges_e": {"La": 1.38, "Mg": 1.46, "Au": -1.67, "In": -1.17}, "mean_basin_volumes_Å3": {"La": 22.4, "Mg": 8.1, "Au": 34.0, "In": 33.7}}, "ground_state": {"method": "r²SCAN", "program": "our DFT code", "energy_above_hull_meV_per_atom": 98, "magnetic_order": "none"}, "run_times": {"this_property": ["Our DFT code, r²SCAN single point with Bader charges (4 atoms, 13×13×13 k-mesh): 11 s on 4 vCPUs (AMD EPYC)."]}}